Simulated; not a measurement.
{"what": "the O 1s and Al 2p XPS lines at a defect", "defect": "interstitial O", "place": "3.5 Å from the electrode's outer plane at interface 1, in the amorphous Al₂O₃", "stack": "amorphous Al₂O₃ between Mo(110) electrodes with 6.2 more O per nm²", "series": ["XPS lines: Interstitial O, in a stack of amorphous Al₂O₃ between Mo(110) electrodes with 6.2 more O per nm², by its depth"], "model": "The clean cell has 259 atoms and an area of 112 Å², with sides of 10.3 and 10.9 Å. It repeats the electrode and the oxide with no vacuum, so it's a shorted capacitor with two interfaces, whose outer planes of metal are 19.3 Å apart. The electrode is 5 atomic planes of bcc Mo(110). It has r²SCAN's lattice. The oxide has 7 O atoms beyond its formula for each interface. So thin a glass lies partly in layers along the electrodes. The learned potential PET-MAD melted the oxide and cooled it over 19 ps to its bulk's density, with springs that kept the electrode whole and the layers from mixing. r²SCAN took one of 3 such stacks, in which less space charge was frozen than in the lowest, tried 14 local disturbances on it (none of the last round lowered it by over 0.06 eV), and relaxed its atoms and period. It is one model, and a real interface has many structures. A barrier comes from a straight line through the oxide's inner potentials, extended towards the metal, though in a glass they can bend. ", "method": "XPS binding energies by ΔSCF in VASP 6.6.1, with plane waves to 420 eV and PAW potentials, in the meta-GGA r²SCAN, the meta-GGA LAK and the GGA PBEsol, each self-consistent. A binding energy is the total energy with one core electron taken from one atom, less the ground state's, with the atoms held. The valence electrons relax about the hole. The hole is spherical and has no spin, and the other core electrons are frozen, so there are no multiplets, spin–orbit splittings, satellites or widths. The structures were relaxed beforehand in our DFT code's r²SCAN. The runs have the one k-point (¼, ¼, 0), 0.2 eV of Gaussian smearing and no spin. The electron goes to the Fermi level, so the cell stays neutral. The hole's periodic images are removed by this study's own model of a Gaussian charge between grounded plates, with the oxide's calculated optical permittivity. The metal's electrons screen the hole, partly on its own atom, whose gain is counted in the bands within about 1 eV of the Fermi level. Holes are made only in the metal and within about 5.5 Å of it, since in so small a cell a further one and its images can pull the oxide's conduction band down to the Fermi level. The defect has the lowest form that a search found near its site, from starts that were built by rule or proposed by learned potentials. It's named as it was built, and its bonds show what it became. Only a few of the added and near atoms have a hole. Most near ones were picked for a bond to an added atom or for the largest change of their potential in our DFT code, so they aren't typical. The Fermi level sets its charge. Its own images are removed by that model too, with the static permittivity and a charge that is fitted to the far atoms' levels. The PAW files are Al_GW, Mo_sv and O. Where mixing didn't settle, a run went on by direct minimisation, and any error from FEXCP is that first try's.", "known_errors": "Against measurements, this study's HSE06 values (r²SCAN's at metals) were off on average by 0.32 eV (28.4%) in 55 shifts of atoms at interfaces or defects (with the right sign in 50 of the 51 of 0.3 eV or more), 0.33 eV (12.1%) in 16 shifts between layers (with the right sign in 16 of the 16 of 0.3 eV or more) and 0.42 eV (42% of a typical shift of 1 eV) in 38 lines counted from another element's or from a metal's Fermi level. Our marks are 25% with nine right signs in ten for each of the first two groups, and 0.5 eV for the third. By those, the first misses. Without GeO₂'s values, whose miss led us to change Ge's PAW file, the first group was 0.29 eV (26.6%) off, and the first misses. 49 more measured values have no calculated one. A measured peak's assignment to a bonding is itself often inferred, and some were measured on another shell, as Ga's and Ge's 3d. Of the shifts in the first two groups, O's 12 were 0.50 eV (32.1%) off. As a test of the frozen core, HSE06's shifts between gas molecules were set against all-electron ΔSCF in PySCF: O 1s was, on average over 15 shifts, 0.02 eV (1%) off; Al 2p was, on average over 2 shifts, 0.15 eV (12%) off. The oxide's binding energies include this model's interface dipole, and are probably too high: against 18 measurements, such stacks' barriers for electrons in our DFT code's HSE06 were 0.8 eV off on average (25%) with oxidised interfaces and 1.3 eV (42%) with stoichiometric ones, mostly too low. In r²SCAN, in two stacks on Ru, a 4 × 4 mesh of k-points lowered the metal's line by 0.12 to 0.13 eV, which can be most of a metal atom's shift, and six of the oxide's by up to 0.06 eV (6% of a shift of 1 eV). In four stacks, twice the area moved eight of the oxide's lines by −0.07 to +0.12 eV. It raised most those whose hole draws part of an electron into the oxide, as happens where the barrier is low. ", "notes": ["With the defect, the added O260 has taken the site of O130, which has moved by 2.4 Å; 6 bonds beyond the defect's own atoms have formed or broken, so the changes include a rearrangement of the stack."], "conventions": "A shift is positive where the binding energy is higher, and counts from a layer's mean line in the clean stack: O 1s and Al 2p from that of the amorphous Al₂O₃. A mean line is that of the layer's regular inner atoms, with their mean initial state and the mean screening of up to three of them. In the oxide they are those 3 to 5.5 Å from the metal, which screens them more than it would a thick film, and so unevenly that this zero is uncertain by a few tenths of an eV. A shift's initial-state part is that of the core's Kohn–Sham level in the ground state, and its final-state part is the rest, which comes from how the hole is screened. Each binding energy is calculated as a difference from the same line in a gas, and put on an absolute scale by the measured O 1s at 539.9 eV in H₂O (as given in Huang, J. Chem. Theory Comput., 20, 7990, 2024) and Al 2p at 79.33 eV in Al(C₅H₇O₂)₃ (as given in Schaaf, Lawrence Berkeley Laboratory preprint LBL-4176, 1975, on an old scale that is probably about 0.2 eV low). A shift uses no measured value. Bader charges are our DFT code's, in r²SCAN, without the hole. Atoms keep their numbers in the clean stack. A depth counts from the plane that divides two layers, which an interface's own atoms can lie on either side of. Added atoms follow the last. A change is an atom's binding energy with the defect, less its own in the clean stack. Places in Å count from the defect's centre, with z across the layers.", "mean_lines_of_the_clean_stack": [{"line": "Al 2p", "layer": "amorphous Al₂O₃", "inner_atoms": 22, "of_which_a_hole_counts_in_the_mean": 3, "shift_eV": "the zero", "Al 2p binding energy from the Fermi level, eV": {"r²SCAN": 75.41, "LAK": 75.43, "PBEsol": 75.36}, "standard_deviation_of_their_initial_state_shifts_in_PBEsol_eV": 0.25, "part of the line that is screening by the other layers, in the continuum model, eV": -0.49}, {"line": "O 1s", "layer": "amorphous Al₂O₃", "inner_atoms": 34, "of_which_a_hole_counts_in_the_mean": 3, "shift_eV": "the zero", "O 1s binding energy from the Fermi level, eV": {"r²SCAN": 531.95, "LAK": 531.96, "PBEsol": 531.96}, "standard_deviation_of_their_initial_state_shifts_in_PBEsol_eV": 0.45, "part of the line that is screening by the other layers, in the continuum model, eV": -0.55}], "the_same_atoms_in_the_clean_stack": [{"atom": "Al217", "place": "3.6 Å into the amorphous Al₂O₃ from the electrode's outer plane at interface 1", "bonds_angstrom": {"O205": 1.822, "O97": 1.835, "O130": 1.845, "O172": 1.863, "O147": 2.121}, "bader_charge": 2.58, "Al 2p shift, eV": {"r²SCAN": 0.1, "LAK": 0.12, "PBEsol": 0.05}, "parts_of_PBEsol's_shift_eV": {"initial_state": 0.33, "final_state": -0.28}, "Al 2p binding energy from the Fermi level, eV": {"r²SCAN": 75.51, "LAK": 75.55, "PBEsol": 75.42}, "its_gain_of_electrons_with_the_hole_in_r²SCAN": 0.08}, {"atom": "O172", "place": "5.4 Å into the amorphous Al₂O₃ from the electrode's outer plane at interface 1", "bonds_angstrom": {"Al174": 1.783, "Al116": 1.79, "Al217": 1.863}, "bond_angles_degrees": [97, 122, 125], "bader_charge": -1.72, "O 1s shift, eV": {"r²SCAN": 0.37, "LAK": 0.37, "PBEsol": 0.33}, "parts_of_PBEsol's_shift_eV": {"initial_state": 0.07, "final_state": 0.26}, "O 1s binding energy from the Fermi level, eV": {"r²SCAN": 532.32, "LAK": 532.34, "PBEsol": 532.29}, "its_gain_of_electrons_with_the_hole_in_r²SCAN": 0.0}], "with_the_defect": [{"place": "3.5 Å into the amorphous Al₂O₃ from the electrode's outer plane at interface 1", "new_bonds_angstrom": {"Mo78–O130": 2.14, "Mo79–O130": 2.09, "Mo80–O130": 2.15, "Al161–O260": 1.75, "Al201–O260": 1.8, "Al217–O260": 1.91}, "broken_bonds_angstrom": {"Mo80–O165": 3.16, "O130–Al161": 3.55, "O130–Al201": 3.19}, "atoms_with_a_hole": [{"atom": "O260", "which": "added", "place": "3.5 Å into the amorphous Al₂O₃ from the electrode's outer plane at interface 1", "bonds_angstrom": {"Al161": 1.746, "Al201": 1.8, "Al217": 1.913}, "bond_angles_degrees": [108, 116, 128], "bader_charge": -1.72, "O 1s shift, eV": {"r²SCAN": -0.26, "LAK": -0.29, "PBEsol": -0.19}, "parts_of_PBEsol's_shift_eV": {"initial_state": -0.26, "final_state": 0.07}, "O 1s binding energy from the Fermi level, eV": {"r²SCAN": 531.69, "LAK": 531.68, "PBEsol": 531.77}, "its_gain_of_electrons_with_the_hole_in_r²SCAN": 0.0}, {"atom": "Al217", "which": "bonded to the added O", "place": "3.3 Å into the amorphous Al₂O₃ from the electrode's outer plane at interface 1", "bonds_angstrom": {"O205": 1.873, "O97": 1.878, "O260": 1.913, "O130": 1.92, "O172": 2.033, "O147": 2.086}, "bader_charge": 2.6, "Al 2p shift, eV": {"r²SCAN": -0.21, "LAK": -0.2, "PBEsol": -0.2}, "parts_of_PBEsol's_shift_eV": {"initial_state": -0.03, "final_state": -0.17}, "Al 2p binding energy from the Fermi level, eV": {"r²SCAN": 75.2, "LAK": 75.24, "PBEsol": 75.16}, "its_gain_of_electrons_with_the_hole_in_r²SCAN": 0.01, "change_eV": {"r²SCAN": -0.31, "LAK": -0.32, "PBEsol": -0.26}, "parts_of_PBEsol's_change_eV": {"initial_state": -0.36, "final_state": 0.1}}, {"atom": "O172", "which": "2.7 Å from the defect's centre", "place": "5.3 Å into the amorphous Al₂O₃ from the electrode's outer plane at interface 1", "bonds_angstrom": {"Al174": 1.759, "Al116": 1.766, "Al217": 2.033}, "bond_angles_degrees": [95, 121, 130], "bader_charge": -1.71, "O 1s shift, eV": {"r²SCAN": -0.32, "LAK": -0.32, "PBEsol": -0.28}, "parts_of_PBEsol's_shift_eV": {"initial_state": -0.49, "final_state": 0.21}, "O 1s binding energy from the Fermi level, eV": {"r²SCAN": 531.63, "LAK": 531.64, "PBEsol": 531.68}, "its_gain_of_electrons_with_the_hole_in_r²SCAN": 0.0, "change_eV": {"r²SCAN": -0.69, "LAK": -0.69, "PBEsol": -0.61}, "parts_of_PBEsol's_change_eV": {"initial_state": -0.56, "final_state": -0.05}}], "near_atoms_angstrom": {"O260": [0.0, 0.0, 0.0], "Al161": [0.46, 1.66, -0.29], "Al201": [-1.7, -0.43, -0.4], "Al217": [1.06, -1.58, -0.2], "O147": [-0.83, -2.47, -0.1], "O130": [0.83, -1.38, -2.09], "O250": [0.54, 1.55, -2.08], "O172": [0.74, -1.8, 1.8], "O152": [-2.26, -0.88, 1.26], "Al174": [-0.99, -2.06, 1.65], "O163": [-2.6, 1.03, -0.81], "O205": [2.81, -0.94, -0.08], "O109": [-0.77, 2.88, 0.14], "O108": [1.97, 2.22, 0.51], "O165": [-1.92, -0.97, -2.12], "Mo79": [-0.24, -0.13, -3.39], "Al197": [-2.46, 2.65, -0.31]}, "PBEsol's initial-state changes of the near atoms' lines, with no hole, eV": {"Al161 2p": -0.25, "Al201 2p": -0.35, "Al217 2p": -0.36, "O147 1s": -0.43, "O130 1s": 0.35, "O250 1s": 0.04, "O172 1s": -0.56, "O152 1s": -0.2, "Al174 2p": -0.39, "O163 1s": -0.4, "O205 1s": -0.28, "O109 1s": -0.16, "O108 1s": -0.11, "O165 1s": -0.17, "Mo79 3d": 0.44, "Al197 2p": -0.34}}], "agreement_of_the_functionals_on_the_changes": {"margin": 0.1, "all methods": {"on_each_atom's_sign": {"agree": 2, "disagree": 0}, "on_each_pair's_order": {"agree": 1, "disagree": 0}}, "LAK against r²SCAN": {"on_each_atom's_sign": {"agree": 2, "disagree": 0}, "on_each_pair's_order": {"agree": 1, "disagree": 0}, "mean_difference": -0.005, "mean_absolute_difference_as_percent_of_the_mean_size": 1.0, "mean_absolute_difference_in_changes_between_atoms_as_percent_of_their_mean_size": 2.6}, "PBEsol against r²SCAN": {"on_each_atom's_sign": {"agree": 2, "disagree": 0}, "on_each_pair's_order": {"agree": 1, "disagree": 0}, "mean_difference": 0.065, "mean_absolute_difference_as_percent_of_the_mean_size": 13.0, "mean_absolute_difference_in_changes_between_atoms_as_percent_of_their_mean_size": 7.9}}, "median minutes for one hole on 32 CPUs, with each functional starting from the last one's orbitals": {"PBEsol": 8.3, "r²SCAN": 5.4, "LAK": 5.0}, "run_times": ["single points of the ground state in VASP, in PBEsol, then r²SCAN, then LAK, 2 runs (259 to 260 atoms): 910 to 1,123 s each on 32 vCPUs (AMD EPYC).", "single points with a core hole in VASP, in PBEsol, then r²SCAN, then LAK, 11 runs (259 to 260 atoms): 849 to 2,198 s each on 32 vCPUs (AMD EPYC, Intel Xeon)."]}